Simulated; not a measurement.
{"formula": "SrCa3U2N6", "space_group": "C2/m", "property": "effective masses", "method": {"name": "r²SCAN without spin–orbit coupling or phonons, as the bare bands' conductivity masses, averaged over each edge's carriers at 300 K", "program": "The DFT code and BoltzTraP2 26.3.1", "known_error": "We have no test on magnets or on bands as narrow as its holes', whose masses depend strongly on the functional, and whose real carriers often hop as small polarons."}, "notes": ["A carrier's mass is the harmonic mean over directions.", "The distance to the next band is the least at one k-point, among the states within 0.1 eV of the edge.", "The masses are averaged over magnetic domains.", "The moments are held in their order, which a real crystal may have lost at 300 K. Another order, even of nearly the same energy, can halve or double a heavy mass.", "Values are capped at 50 mₑ. A heavier mass is only rough, and the interpolation's noise can make it far too light.", "In reality an actinide's 5f bands are much changed by spin–orbit coupling and by correlation, which are left out, so the figures for any edge that is made of them are only a rough guide.", "The remaining notes are on the crystal's structure and ground state.", "A partly filled 5f shell has several states in r²SCAN, and a calculation can end in one that is up to 0.1 eV per atom above the lowest, with another gap and another ranking of the magnetic orders. In our tests against measurement, r²SCAN bound U₂N₃ too strongly, by 0.12 to 0.15 eV per atom, though it had UN's formation energy right.", "The ground state's moments on uranium are the spins alone, without the orbital moments that spin–orbit coupling brings. The real moments on uranium, and their order, may be quite different, or they may vanish.", "r²SCAN puts the filled 5f levels of uranium too high and the empty ones too low, so the real gap may be much wider than r²SCAN's.", "With spin–orbit coupling a gap in r²SCAN is usually too narrow, so it needn't be nearer the real one than the gap without.", "r²SCAN can choose the wrong magnetic order, or give one to a crystal that really has none."], "caution": "Some of these results are doubtful; see the notes after them.", "values": {"electron_mass_mₑ": 0.98, "electron_masses_by_direction_mₑ": {"along c": 0.62, "along b": 1.2, "normal to the bc plane": 1.6}, "electron_density_of_states_mass_mₑ": 0.98, "effective_density_of_conduction_states_at_300_K_per_cm3": 2.4e+19, "distance_to_the_next_conduction_band_of_its_spin_eV": 0.24, "hole_mass_mₑ": "over 50", "hole_masses_by_direction_mₑ": {"along b": 28, "at 11° from the normal to the bc plane": "over 50", "at 11° from c": "over 50"}, "hole_density_of_states_mass_mₑ": 22, "effective_density_of_valence_states_at_300_K_per_cm3": 2.6e+21, "distance_to_the_next_valence_band_of_its_spin_eV": 0.11}, "structure": {"cell": {"a": 15.213, "b": 3.569, "c": 7.072, "beta": 102.5}, "sites": [["Sr", "2a", 0, 0, 0], ["Ca", "2c", 0, 0, 0.5], ["Ca", "4i", 0.3324, 0, 0.1643], ["U", "4i", 0.334, 0, 0.6693], ["N", "4i", 0.1728, 0, 0.1201], ["N", "4i", 0.1808, 0, 0.5703], ["N", "4i", 0.4751, 0, 0.7238]], "relaxed_in": "r²SCAN", "starting_structure": "a calculated one from the Alexandria database"}, "ground_state": {"method": "r²SCAN", "program": "dft", "energy_above_hull_meV_per_atom": 64, "magnetic_order": "antiferromagnetic"}, "notes_on_the_results": {"notes": ["Holes: 27.9 mₑ along b, 160 at 11° from the normal to the bc plane and 570 at 11° from c, with a harmonic mean of 69. Their density-of-states mass, with all bands and valleys, is 22.2 mₑ. At the edge's own wavevector, the next band of its spin lies 0.13 eV lower. Among the states within 0.1 eV of the edge, that vertical distance falls to about 0.11 eV.", "The gap of these bands, 0.74 eV, is well under HSE06's, 2.22, so their edges may be other states than the real ones, or have other shapes.", "The magnetic cell is twice as large as the crystal's primitive cell. That folds the bands, so the next band can be the same one, brought from another wavevector."]}, "run_times": {"this_property": ["r²SCAN single point with band energies, 6 runs (24 atoms, 120 k-points, spin-polarised): from 49 s (bands at 1 k-point) to 2.5 min (bands at 320 k-points) on 16 vCPUs (Intel Xeon), summing to 9.4 min.", "BoltzTraP2, band interpolation and Boltzmann transport (24 atoms, 12 bands, 500 irreducible k-points): 10 s on 4 vCPUs (AMD EPYC).", "Together these used 2.5 vCPU-hours."]}}